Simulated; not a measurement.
{"step": "CC(C)O* → CCO* + C*", "face": "Ru(10-15)", "about": "Part of a network of reactions for the thermal atomic layer deposition of Ru on itself. The slab was cut from the crystal at rev-vdW-DF2's lattice (a = 2.711, c = 4.276 Å), and is 7.2 Å thick, with its lowest 50% of atoms held. It has narrow (0001) terraces, between steps of both close-packed sorts. In rev-vdW-DF2's tests of this slab with Cl, CO and an adatom, a finer k-mesh than the energies' moved an energy of adsorption by up to 0.01 eV (0.6%), a wider cell (where the site was the same) by 0.01 eV (0.6%), and more held layers by 0.13 eV (7.0%), where the percentages are of those energies' mean size.", "method": "Plane-wave PAW DFT in our DFT code. rev-vdW-DF2 made the structures and vibrations, from starts that learned potentials proposed, and r²SCAN+rVV10, optB88-vdW and RPBE are single points on those structures. optB88-vdW is close kin to rev-vdW-DF2, so their agreement shows little, and RPBE has no dispersion, so it binds large fragments too weakly. A star marks what is adsorbed. Each fragment is alone in its cell on a clean face, where a film that grows is crowded and rough. Energies are electronic, with no zero-point energy unless they say so. The slab is Ru80, with its lowest 40 atoms held, in a cell of 1.35 nm² by 22.5 Å, with a dipole correction. Its k-mesh is 2×2 shifted for structures and 3×3 for energies, which are extrapolated from a Gaussian smearing of 0.2 eV. Each energy had a search for lower electronic states. rev-vdW-DF2's also tested for a magnet, and the other methods have spin only where it found one. Wavenumbers are with the slab held still, so by the reduced mass the stretch of a bond to one of its atoms is too low, by up to about half where that atom is much the lighter. Reactants and products are each at their lowest found, and apart, from runs that aren't among those timed here. Atoms count as bonded within 1.22 times the sum of their covalent radii plus 0.1 Å, and hollows of different stacking aren't told apart.", "search": "The learned potential PET-MAD began 18 scans and 40 guesses with the bonds half made, and refined the lowest, which it also tried at 24 other places. Another learned potential climbed from 32 copies of the lowest tops. DFT tried 4 of the lowest paths, and a lower one may exist. Moves between sites and conformers are taken to be faster than the step. One calculator jumped between all these structures, which is the likely cause of any warning on its trajectory's energy.", "known_errors": ["Against 15 barriers of small molecules on Ru, Rh, Ir and NiAl, derived from measurements (three are those of functionals that match molecular beams, one of them RPBE), the mean absolute error was 0.41 eV (46% of the mean size) in rev-vdW-DF2, 0.50 (55%) in r²SCAN+rVV10, 0.35 (39%) in optB88-vdW and 0.16 (18%) in RPBE. On average rev-vdW-DF2 put the 7 from the gas 0.56 eV (77%) too low, the 5 splittings on the surface 0.29 eV (31%) too low and the 3 recombinations 0.28 eV (22%) too high. In rev-vdW-DF2, 29 differences between them of over 0.2 eV (0.87 on average) were 58% off, and 86% had the right sign. So rev-vdW-DF2 missed our pass mark (0.2 eV and 25%, with differences under 50% off and 85% right in sign). RPBE met it. Trends between faces are barely tested. No measured case had a halogen, a precursor or a large ligand, or was on Mo or a silicide.", "No measured case had B, Si, P, a bare cluster or a C–C scission, and the error in an energy of formation grows with each atom.", "A random 162 steps were searched again on PET-MAD alone, about three times as hard and from another seed. In rev-vdW-DF2 its top was over 0.1 eV lower (about 14% of a typical barrier) in 24, and that much higher in 11. Only 10 of the lower ones were converged saddles that lead to the products, and those were at most 0.5 eV lower.", "As a test of the program alone, VASP made r²SCAN+rVV10 single points on the same structures for 1099 steps of smaller fragments without spin. Its barriers differed from our DFT code's by a mean 0.004 eV (0.6% of their mean size), and by at most 0.03."], "outcome": "The top is a saddle that was converged on DFT's forces, with a negative curvature along its mode. DFT relaxations from its two sides gave the structures before and after it. Those could stop at 0.05 eV/Å, so either may be a shelf and no true minimum.", "top_above_the_reactants_eV": {"rev-vdW-DF2": 0.81, "r²SCAN+rVV10": 0.82, "optB88-vdW": 0.8, "RPBE": 0.8, "range": "0.02 eV, 2% of their mean size (0.02 eV without RPBE)"}, "reaction_energy_eV": {"rev-vdW-DF2": -0.62, "r²SCAN+rVV10": -0.67, "optB88-vdW": -0.6, "RPBE": -0.72, "range": "0.12 eV, 18% of their mean size (0.07 eV without RPBE)", "signs": "agree"}, "rates": {"about": "By transition-state theory, at kT/h over the highest in free energy of the top and the two sides, with no tunnelling, diffusion or count of equivalent paths. Where two fragments meet, a constant is per site, and is to be multiplied by both coverages. The adsorbate's atoms vibrate harmonically on a rigid slab, with imaginary modes and those under 50 cm⁻¹ raised to that, which understates the entropy of what is loosely bound.", "°C": [200, 300, 400], "forward": {"rev-vdW-DF2_zero_point_change_to_the_top_eV": -0.06, "rev-vdW-DF2_prefactor_over_the_top_at_300_°C_per_s": "1.8e+13", "log10_rate_constant_per_s": {"rev-vdW-DF2": [5.2, 6.7, 7.7], "r²SCAN+rVV10": [5.1, 6.6, 7.7], "optB88-vdW": [5.3, 6.7, 7.8], "RPBE": [5.3, 6.7, 7.8], "range": [0.2, 0.1, 0.1], "range_without_RPBE": [0.2, 0.1, 0.1]}}, "backward": {"rev-vdW-DF2_zero_point_change_to_the_top_eV": 0.0, "rev-vdW-DF2_prefactor_over_the_top_at_300_°C_per_s": "5.1e+12", "log10_rate_constant_per_s": {"rev-vdW-DF2": [-2.6, 0.1, 2.0], "r²SCAN+rVV10": [-3.1, -0.4, 1.6], "optB88-vdW": [-2.2, 0.4, 2.3], "RPBE": [-3.5, -0.6, 1.3], "range": [1.3, 1.0, 1.0], "range_without_RPBE": [0.9, 0.8, 0.7]}}}, "in_rev-vdW-DF2": {"apart": {"CC(C)O*": "C to 3 Ru (×2); C to 2 Ru; O to 1 Ru", "C*": "C to 5 Ru", "CCO*": "C to 3 Ru; C to 2 Ru; O to 1 Ru"}, "along_the_path": {"before": {"eV_against_the_top_on_the_structures_mesh": -0.8, "parting_C2–C3_Å": 1.49, "bonded": "C to 3 Ru (×2); C to 2 Ru; O to 1 Ru"}, "top": {"eV_against_the_top_on_the_structures_mesh": 0.0, "parting_C2–C3_Å": 2.08, "bonded": "C to 3 Ru (×2); C to 2 Ru; O to 1 Ru"}, "after": {"eV_against_the_top_on_the_structures_mesh": -0.86, "parting_C2–C3_Å": 3.29, "bonded": "C to 3 Ru (×2); C to 2 Ru; O to 1 Ru"}}, "at_the_top": {"bonds_to_the_slab_Å": {"C1–Ru(s)": [1.99, 2.06, 2.17], "C2–Ru(s)": [2.19, 2.36], "C3–Ru(s)": [1.92, 1.97, 2.04], "O4–Ru(s)": [2.11]}, "own_bonds_Å": {"C1–C2": 1.4, "C2–O4": 1.26}, "bader_charge_e": -1.43, "bader_charges_e": {"C1": -0.43, "C2": 0.65, "C3": -0.6, "O4": -1.05}, "work_function_eV": {"clean": 4.87, "with_it": 5.01}, "d_band_centre_of_the_bonded_atoms_when_clean_eV": -1.5, "largest_move_of_a_slab_atom_Å": 0.18, "wavenumbers_cm-1": "432i 182 287 298 375 406 476 493 544 606 988 1484", "structure_Å": "C1 0.00 0.00 0.06; C2 0.60 1.11 0.66; C3 -0.31 2.81 -0.11; O4 1.44 1.45 1.54; Ru(s) 0.35 1.47 -1.49; Ru(s) 0.64 -1.26 -1.44; Ru(s) -1.85 -0.16 -0.65; Ru(s) 2.76 1.73 -0.09; Ru(s) 0.05 4.20 -1.45; Ru(s) -2.14 2.57 -0.65"}}, "run_times": ["a search for a fragment's poses with the learned potential PET-MAD (84 atoms): 418 s on 16 vCPUs (AMD EPYC).", "a search for a step's saddles with the learned potential PET-MAD (84 atoms): 435 s on 16 vCPUs (Intel Xeon).", "rev-vdW-DF2 search for a saddle and its ends in our DFT code, with the learned potential PET-MAD choosing the steps, 2 runs (84 atoms): 1,417 to 2,211 s each on 16 vCPUs (Intel Xeon).", "rev-vdW-DF2 relaxation of a slab in our DFT code (80 atoms): 45 s on 16 vCPUs (AMD EPYC).", "rev-vdW-DF2 single point on a slab in our DFT code, with a search for lower electronic states, 3 runs (80 to 84 atoms): 29 to 616 s each on 16 vCPUs (AMD EPYC).", "r²SCAN+rVV10 single point on a slab in our DFT code, with a search for lower electronic states, 2 runs (80 to 84 atoms): 156 to 350 s each on 16 vCPUs (AMD EPYC).", "optB88-vdW single point on a slab in our DFT code, with a search for lower electronic states, 2 runs (80 to 84 atoms): 54 to 251 s each on 16 vCPUs (AMD EPYC, Intel Xeon).", "RPBE single point on a slab in our DFT code, with a search for lower electronic states, 2 runs (80 to 84 atoms): 37 to 230 s each on 16 vCPUs (AMD EPYC, Intel Xeon).", "searches for saddles and their ends with a learned potential, and not DFT (84 atoms): 16 s on one shared H100.", "rev-vdW-DF2 force constants of an adsorbate by finite differences in our DFT code (84 atoms): 519 s on 16 vCPUs (AMD EPYC)."]}